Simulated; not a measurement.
{"formula": "Mg3Ni20B6", "space_group": "Fm-3m", "property": "pair of antisites", "of": {"defect": "Mg and Ni on each other's sites", "charge": 0}, "method": {"name": "r²SCAN supercell, relaxed in a fixed cell", "program": "dft", "known_error": "It wasn't checked against measurement; in our tests larger cells changed it by up to 0.52 eV, and may change it by more where the two atoms aren't neighbours or leave their sites."}, "notes": ["Two nearby atoms of unlike elements, from among B, Mg and Ni, were exchanged in a supercell of 116 atoms that repeats every 10.5 Å, and all atoms were relaxed in the fixed cell.", "An element's sites are numbered in the order in which the structure lists them."], "values": {"energy_to_exchange_two_nearby_atoms_eV": 0.76}, "structure": {"cell": {"a": 10.465}, "sites": [["Mg", "4a", 0, 0, 0], ["Mg", "8c", 0.25, 0.25, 0.25], ["Ni", "32f", 0.3854, 0.3854, 0.3854], ["Ni", "48h", 0, 0.1703, 0.1703], ["B", "24e", 0.2708, 0, 0]], "relaxed_in": "r²SCAN", "starting_structure": "a measured one from the Crystallography Open Database"}, "ground_state": {"method": "r²SCAN", "program": "dft", "energy_above_hull_meV_per_atom": 0, "magnetic_order": "none"}, "notes_on_the_results": {"notes": ["The cheapest pair that stays exchanged is Mg1–Ni2 (2.52 Å), whose exchange takes 0.76 eV.", "The mean distance to the atoms that were nearest to each site goes from 2.52 to 2.48 Å with Ni on Mg1's site (1 Mg and 11 Ni) and from 2.07 to 2.26 Å with Mg on Ni2's site (2 B).", "The exchanged atoms' moments: Ni +0.7 μB, against +0.0 on its own site. Each is counted in a sphere whose size follows the atom's shortest bond, so part of a change can come from that. It has a moment of 2.89 μB.", "A learned potential (PET-OMat) gave DFT its first guesses, and found no other low minimum by pushing the atoms around this pair, leaving aside any in which it goes back. Also relaxed: Mg1–Ni1 (4.38 Å), 0.64 eV higher; Mg2–Ni2 (2.87 Å), 0.87 eV higher; B–Ni1 (3.98 Å), 3.49 eV higher; B–Ni1 (4.51 Å), 3.81 eV higher. Part of that comparison is only on the relaxation's coarser k-points. B–Ni1 (2.08 Å) doesn't count, since on relaxing one of the two atoms goes back to its own site. Further pairs were relaxed only with that potential, which puts Mg2–Ni1 (2.45 Å), B–Ni2 (2.07 Å), B–Mg2 (3.71 Å) and B–Mg1 (2.83 Å) higher, though it can misrank them."]}, "run_times": {"this_property": ["Choice of a supercell, 2 runs: 1 s each on 16 vCPUs (Intel Xeon).", "The learned potential PET-OMat, relaxations of a supercell with an antisite pair, 2 runs (116 atoms): 39 s (8 defect positions) and 1.7 min (2 defect positions) on 16 vCPUs.", "r²SCAN relaxation in a fixed cell, 13 runs (116 atoms, 3×3×3 k-mesh): from 2.2 min (4 steps) to 10 min (spin-polarised, 4 steps) on 16 vCPUs, summing to 68 min.", "r²SCAN single point, 13 runs: from 14 s (29 atoms, 8×8×8 k-mesh) to 20 min (116 atoms, 128 k-points, spin-polarised) on 16 vCPUs, summing to 1.9 h.", "r²SCAN single point (29 atoms, 108 k-points): 19 s on 4 vCPUs (AMD EPYC).", "Together these used 49 vCPU-hours.", "Its runs, timed or not, include those on the perfect crystal."]}}